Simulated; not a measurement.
{"formula": "BaLa2ZnS5", "space_group": "I4/mcm", "property": "quasiparticle band gap", "method": {"name": "G₀W₀ from r²SCAN, without phonons or spin–orbit coupling, but for the values that name the coupling", "program": "dft", "known_error": "In our tests on 44 semiconductors without heavy atoms, none an oxide, G₀W₀ from r²SCAN missed the measured band gap by 0.15 eV on average, and was more often too wide."}, "notes": ["For the gap with spin–orbit coupling, each band edge is moved as the coupling moves it in r²SCAN.", "The DFT code gives the quasiparticle levels, and our own scripts extrapolate them in plane waves and k-points and interpolate them onto a denser mesh of k-points.", "Coordinates of k are in the reciprocal axes of the conventional cell."], "structure": {"cell": {"a": 8.009, "c": 13.671}, "sites": [["Ba", "4a", 0, 0, 0.25], ["La", "8h", 0.1632, 0.6632, 0], ["Zn", "4b", 0, 0.5, 0.25], ["S", "4c", 0, 0, 0], ["S", "16l", 0.1495, 0.6495, 0.3633]], "relaxed_in": "r²SCAN", "starting_structure": "a measured one from the Crystallography Open Database"}, "values": {"band_gap_eV": 2.7, "gap_type": "direct", "valence_top_at": "zone-boundary point k = (0, 0, 1)", "conduction_bottom_at": "zone-boundary point k = (0, 0, 1)", "least_direct_gap_eV": 2.7, "numerical_error_eV": 0.12, "quasiparticle_weight_at_valence_top": 0.77, "quasiparticle_weight_at_conduction_bottom": 0.79, "gap_between_the_same_states_in_r²SCAN_eV": 1.86, "gap_between_the_same_states_with_bare_exchange_eV": 9.1, "band_gap_with_spin_orbit_eV": 2.7, "least_direct_gap_with_spin_orbit_eV": 2.7}, "ground_state": {"method": "r²SCAN", "program": "dft", "energy_above_hull_meV_per_atom": 0, "band_gap_eV": 1.86, "magnetic_order": "none"}, "notes_on_the_results": {"notes": ["On 16 k-points, with the screening and the empty bands cut off at 100 eV, G₀W₀'s gap is an unconverged 2.71 eV. Extrapolating the mesh, from 9 and 16 points, changes that by −0.05 eV. Extrapolating the basis, by runs with harder PAW files and cutoffs of up to 260 eV on a coarser mesh, and by a remainder that is fitted to higher cutoffs in small cells, changes it by +0.05 eV. The numerical error is about ±0.12 eV, mostly from carrying the basis's effect from the coarser mesh to the edge states.", "Spin–orbit coupling changes r²SCAN's gap by under 0.02 eV."]}, "run_times": {"this_property": ["G₀W₀@r²SCAN quasiparticle energies with their ground state, 4 runs (18 atoms): from 16 s (1 k-point, 1,070 bands, 100 eV screening cutoff) to 70 s (1 k-point, 2,192 bands, 165 eV screening cutoff) on 4 vCPUs (AMD EPYC), summing to 2.8 min.", "G₀W₀@r²SCAN quasiparticle energies with their ground state, 2 runs (18 atoms): 37 s (16 k-points, 1,070 bands, 100 eV screening cutoff) and 63 s (1 k-point, 4,256 bands, 260 eV screening cutoff) on 16 vCPUs (AMD EPYC).", "r²SCAN single point with band energies (18 atoms, 3×3×3 k-mesh, bands at 4 k-points): 7 s on 4 vCPUs (AMD EPYC).", "r²SCAN+SOC single point with band energies (18 atoms, 3×3×3 k-mesh, with a search for the band edges over many further k-points): 17 s on 16 vCPUs (AMD EPYC).", "Together these used 43 vCPU-minutes."]}}